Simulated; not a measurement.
{"formula": "MnCo2Pt9", "space_group": "P4/mmm", "property": "orbital make-up of the electronic states", "method": {"name": "r²SCAN, with Löwdin's projections of the states", "program": "our DFT code", "known_error": "In our tests on 61 crystals, our DFT code and VASP agreed within 0.05 eV on a centre and 1 point on a share nine times in ten, but another choice of orbitals often changes a share by 10 to 60% of itself, and typically moves a centre by 0.1 eV, or by 0.3 for an early metal's d and 0.7 for a metal's p."}, "notes": ["Our DFT code projects the states on free atoms' orbitals, made orthogonal by Löwdin's method, and our own script averages over energy, so counts and shares are approximate.", "A shell's centre is the mean energy of the middle 80% of its filled states, over all its element's atoms, and its marks are the means around their 10% and 90% points. Its count includes its share of the bonds, so a formally empty shell has one too.", "Energies are from the Fermi level, and states are counted down to −12 eV. A shell may have gaps between its marks, so its centre is a mean and needn't be a level. Weight in a distant band can pull a mark far out, and the centre too.", "Densities of states are of both spins, and are converged to about 5%, except beside narrow peaks and in dips. Those at the Fermi level are averaged over about 0.1 eV, so beside a steep edge they take in its tail.", "The rest of the states lies in shells that aren't named, such as most elements' outer s, or in no orbital, as between the atoms. Most metals' empty p shells aren't projected on, so their neighbours' counts and shares take in part of that weight.", "These states are calculated without spin–orbit coupling, which would split Pt 5d.", "The remaining notes are on the crystal's structure and ground state.", "r²SCAN can give a metal moments that are too large, or that the real one lacks, and can choose the wrong order."], "values": {"filled_shells": {"Mn 3d": {"electrons_per_atom": 5.5, "centre_eV": -2.89, "lower_mark_eV": -5.3, "upper_mark_eV": -1.0}, "Co 3d": {"electrons_per_atom": 7.5, "centre_eV": -2.78, "lower_mark_eV": -5.2, "upper_mark_eV": -0.7}, "Pt 5d": {"electrons_per_atom": 9.0, "centre_eV": -3.57, "lower_mark_eV": -6.1, "upper_mark_eV": -1.0}}, "states_at_the_fermi_level_per_eV_per_atom": 0.8, "mean_states_per_eV_per_atom_in_ranges_from_the_fermi_level": {"−1.5 to 0 eV": 1.14, "−0.3 to 0 eV": 0.8, "0 to 0.3 eV": 0.7, "0 to 1.5 eV": 0.63}, "shares_at_the_fermi_level_percent": {"Pt 5d": 75, "Co 3d": 11, "Mn 3d": 2, "the rest": 11}, "states_at_the_fermi_level_per_eV_per_atom_of_its_element": {"Mn 3d": 0.22, "Co 3d": 0.55, "Pt 5d": 0.81}}, "structure": {"cell": {"a": 3.882, "c": 11.671}, "sites": [["Mn", "1a", 0, 0, 0], ["Co", "2g", 0, 0, 0.3351], ["Pt", "1c", 0.5, 0.5, 0], ["Pt", "2e", 0, 0.5, 0.5], ["Pt", "2h", 0.5, 0.5, 0.3346], ["Pt", "4i", 0, 0.5, 0.1695]], "relaxed_in": "r²SCAN", "starting_structure": "a calculated one from the Alexandria database"}, "ground_state": {"method": "r²SCAN", "program": "our DFT code", "energy_above_hull_meV_per_atom": 0, "magnetic_order": "ferromagnetic"}, "notes_on_the_results": {"notes": ["Within 1.5 eV of the Fermi level the density of states, per eV and atom and averaged over about 0.1 eV, is highest (1.53) at −1.05 eV. Within 1.5 eV of the Fermi level it is lowest (0.30) at the upper end of that range."]}, "run_times": {"this_property": ["Our DFT code, r²SCAN single point with density of states (12 atoms, 243 k-points, 1,734-point k-mesh for the density of states, spin-polarised): 40 s on 16 vCPUs (AMD EPYC)."]}}